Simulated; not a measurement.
{"formula": "Na2Ba6Si4O15", "space_group": "P2_1/c", "property": "band gap", "method": {"name": "HSE06, without phonons or spin–orbit coupling, but for the values that name the coupling", "program": "dft", "known_error": "In our tests on crystals other than halides to which it gave 4 to 6 eV, HSE06 missed 14 measured band gaps by 0.4 eV on average, nearly always too narrow, and 28 edges of absorption by as much, either way."}, "notes": ["Coordinates of k are in the reciprocal axes of the conventional cell."], "structure": {"cell": {"a": 9.537, "b": 7.864, "c": 11.515, "beta": 107.63}, "sites": [["Na", "4e", 0.3216, 0.2484, 0.3308], ["Ba", "4e", 0.0027, 0.505, 0.7748], ["Ba", "4e", 0.3326, 0.5213, 0.5836], ["Ba", "4e", 0.341, 0.0051, 0.5857], ["Si", "4e", 0.0363, 0.2098, 0.0096], ["Si", "4e", 0.3786, 0.7441, 0.3446], ["O", "2a", 0, 0, 0], ["O", "4e", 0.1182, 0.6914, 0.0264], ["O", "4e", 0.133, 0.2458, 0.9187], ["O", "4e", 0.1369, 0.2427, 0.1483], ["O", "4e", 0.2825, 0.5695, 0.3245], ["O", "4e", 0.2898, 0.5756, 0.8177], ["O", "4e", 0.487, 0.747, 0.487], ["O", "4e", 0.4869, 0.7369, 0.2564]], "relaxed_in": "r²SCAN", "starting_structure": "a calculated one from the Materials Project"}, "values": {"band_gap_eV": 5.92, "gap_type": "indirect", "valence_top_at": "zone-boundary point k = (0.5, 0, 0)", "conduction_bottom_at": "Γ", "least_direct_gap_eV": 6.02, "least_direct_gap_at": "Γ", "band_gap_with_spin_orbit_eV": 5.93}, "ground_state": {"method": "r²SCAN", "program": "dft", "energy_above_hull_meV_per_atom": 0, "band_gap_eV": 4.94, "magnetic_order": "none"}, "notes_on_the_results": {"notes": ["The gap with spin–orbit coupling is HSE06's, plus the 0.01 eV that the coupling adds to the gap in r²SCAN on this structure."]}, "run_times": {"this_property": ["HSE06 single point with band energies (54 atoms, 8 k-points, bands at 4 k-points): 42 s on 32 vCPUs (AMD EPYC).", "r²SCAN+SOC single point with band energies (54 atoms, 12 k-points, with a search for the band edges over many further k-points): 51 s on 16 vCPUs (AMD EPYC).", "Together these used 36 vCPU-minutes.", "Of these, the runs added for a study of the band edges with spin–orbit coupling (methods run: r²SCAN+SOC) used 14 vCPU-minutes.", "A calculation may also rest on runs that weren't added for it."]}}